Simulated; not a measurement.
{"formula": "MgS", "space_group": "Fm-3m", "property": "a calculation that gave no result", "of": {"calculation": "a search for hops in a learned potential", "settings": {"ion": "S", "by": "interstitial"}}, "method": {"name": "a search for hops in a learned potential, for the crystal as relaxed in r²SCAN", "program": "UPET 0.3.1, and the DFT code"}, "notes": ["The remaining notes are on the crystal's structure and ground state.", "The gap in r²SCAN is typically 20 to 30% too narrow, by our tests."], "caution": "The crystal's structure or ground state is in some doubt; see the notes after the results.", "structure": {"cell": {"a": 5.204}, "sites": [["Mg", "4a", 0, 0, 0], ["S", "4b", 0.5, 0.5, 0.5]], "relaxed_in": "r²SCAN", "starting_structure": "a measured one from the Crystallography Open Database"}, "ground_state": {"method": "r²SCAN", "program": "dft", "energy_above_hull_meV_per_atom": 0, "magnetic_order": "none"}, "notes_on_the_results": {"notes": ["No barrier is given for interstitial S, since the learned potential PET-MAD lets the extra S bond to another, as a neutral atom would and an ion wouldn't, so it may have missed the ion's own hops. So DFT had no sound path to calculate. The search ran in the learned potential PET-MAD, in a supercell of 54 atoms that repeats every 11.0 Å, with the crystal's lattice held. The interstitial and its saddles were then relaxed again in a cell of 324 atoms (19.1 Å), whose energies are given. The potential has no notion of charge. The interstitial is a pair of S atoms 2.00 Å apart that share one S site. Energies are counted from the interstitial's lowest form. The lowest hops are one in which the interstitial only turns in place, 2 atoms moving by 1.16 and 1.15 Å, with its saddle at 0.45 eV (0.29 in the smaller cell); one in which 3 atoms move together, by 2.35, 1.00 and 1.00 Å, at 0.71 eV (0.55 in the smaller cell); one in which 3 atoms move together, by 2.04, 1.00 and 1.00 Å, at 0.71 eV (0.55 in the smaller cell). Of 4 candidate hops, all were followed to a saddle, and 1 of those proved to be several hops in a row. As the potential relaxes them, without DFT, the hops that it followed to a saddle cross the crystal in all three directions at 0.71 eV, which fails a check and may be far off. That figure doesn't count as a value. Every barrier, place, length and energy here, but the perfect crystal's, comes from structures that the learned potential relaxed and DFT didn't. The potential's own figures are also in doubt, since the top of a hop that may decide the barrier changes from 0.55 to 0.71 eV between supercells of 54 and 324 atoms. Within one search, any second potential only recalculates the energies, with no atom moved, and its figures aren't given here.", "The remaining notes are on the crystal's structure and ground state.", "Learned potentials relaxed some other structures of this formula and put them higher, and DFT didn't calculate them, so one may still be lower."]}, "run_times": {"this_calculation": ["The learned potential PET-MAD, relaxations and nudged elastic bands for an interstitial's hops (55 atoms, at least 4 paths, minima and saddles relaxed again with 325 atoms): 1.9 min on 16 vCPUs (Intel Xeon)."]}}